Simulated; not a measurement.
{"material": "amorphous SiO₂/largely crystalline HfO₂ with an oxide layer of 50% Bi and 50% La", "family": "dipole layers between amorphous silica and largely crystalline hafnia", "design": {"dopant": "La", "codopant": "Bi", "share": 50}, "added_cations_1e14_per_cm2": {"Bi": 3.63, "La": 3.63}, "method": "Learned potentials made this structure. NEP89 quenched the two films, and PET-MAD relaxed them, and then, with every mass set to 25 u, melted the middle of the stack at 5000 K, held it at 3200 K for 4.5 ps, cooled it to 1400 K in 9 ps and then to 100 K, and relaxed it. r²SCAN at 500 eV (PAW, Γ point, dipole correction) then relaxed it for up to 12 steps, towards 0.12 eV/Å. Atoms tagged 0 stayed where the potentials put them, and those tagged 2 moved as one body. The undoped stacks' and crystalline oxides' values were calculated beforehand in the DFT code, with the same PAW files. A threshold shift is the vacuum step of a blank, which is the same stack with a layer of HfO₂, less this stack's.", "check_against_measurements": "This method missed its check: for six elements, differences between mean shifts were 0.32 V off, where 0.25 was allowed and predicting no change gives 0.44. That supports a large change's direction, and not its size. The other quantities are unchecked. No measured shift was compared for Bi.", "limits": "There is no silicon channel, gate metal or fixed charge, and the layer was put at the interface by hand. The potentials have no explicit long-range electrostatics. PET-MAD's energies favour large dipoles more than r²SCAN's do, so it probably exaggerates differences between layers. The slab's free faces can set its gap. The melt's height is fixed by an assumed volume for each oxide, which the added thickness mostly repeats.", "note": "This is one small glass. Its step scatters from glass to glass by 0.6 to 1.2 V, depending on the layer, so only the mean of many is a prediction. A state's shares are as the DFT code divides it among the atoms, and another division would give other shares.", "zero_of_the_shifts": "The blank only adds HfO₂ to HfO₂, which should shift nothing, yet its vacuum step lies 0.26 ± 0.05 V from that of the stack with no layer, for an unknown cause. So the zero of these shifts is unsure by about that much, and those from the blank were mostly more negative than the measured ones.", "threshold_shift_of_all_cells_V": {"mean": -0.727, "standard_error": 0.077, "cells": 128, "mean_from_the_stack_with_no_layer": -0.463}, "r2SCAN": {"vacuum_step_hafnia_less_silica_eV": -1.874, "slab_gap_eV": 3.749, "highest_filled_state_shares": {"Si": 0.0, "O": 0.79, "Hf": 0.01, "La": 0.04, "Bi": 0.16}, "lowest_empty_state_shares": {"Si": 0.01, "O": 0.41, "Hf": 0.03, "La": 0.14, "Bi": 0.42}, "threshold_shift_V": 0.18, "largest_force_left_eV_per_angstrom": 0.07, "dopants": {"Bi": {"effective_coordination_number": 3.31, "oxygen_bond_angstrom": 2.164, "share_of_its_oxygens_on_Si": 0.27, "share_of_its_oxygens_on_Hf": 0.36}, "La": {"effective_coordination_number": 5.2, "oxygen_bond_angstrom": 2.42, "share_of_its_oxygens_on_Si": 0.28, "share_of_its_oxygens_on_Hf": 0.56}}, "Si_O_Si_bridges": 45, "oxygens_on_one_Si": 6, "O_O_bonds": 0}, "structure_from_the_learned_potentials": {"cell_angstrom": [10.5, 10.5, 30.0], "elements": "Si O O O O O Si O O O O O Si Si O Si O O O Si O O O Si O Si Si Si O O Si Si O Si Si Si O O O Si Si O Si O O Si O O O O O Si O Si O O O O Si O Si O Si O O O O O O O O O O O O O O O Hf Hf O O O O O Hf Hf Hf Hf O O O O O O O Hf O Hf Hf O Hf O Hf Hf O O O O O Hf O O O O O O Hf O O O Hf O O Hf Hf O Hf O O Hf O Hf Hf O Hf O O O O O O Hf Hf O La Bi O O O Bi La La O O O O O O Bi Bi O O La", "tags": "11011111001111111000010010000111011000100000100000101010101000101110011111122212122121211121221121222221222111211212211212111112221221221112221111111111111111111111", "positions_angstrom": [[9.945, 1.525, 11.855], [3.302, 5.987, 13.587], [5.498, 1.942, 7.955], [5.102, 7.768, 12.086], [9.652, 10.461, 12.071], [3.54, 8.004, 10.009], [2.494, 6.828, 9.634], [9.461, 5.656, 11.866], [8.62, 5.064, 6.856], [3.021, 6.167, 8.162], [3.437, 1.332, 12.569], [7.26, 4.295, 11.165], [4.874, 8.575, 10.697], [7.09, 2.962, 12.076], [4.691, 8.034, 15.775], [9.827, 5.68, 13.467], [6.484, 6.218, 13.9], [2.45, 4.68, 5.953], [6.457, 4.384, 8.184], [3.416, 8.642, 6.417], [3.221, 0.674, 7.595], [8.33, 5.85, 9.374], [1.993, 8.897, 7.213], [6.089, 3.212, 7.133], [8.664, 4.723, 14.207], [8.752, 9.887, 7.478], [2.376, 6.126, 6.647], [6.188, 8.374, 7.968], [5.011, 3.895, 6.13], [3.793, 1.727, 10.06], [2.296, 2.432, 13.016], [4.529, 1.167, 11.385], [9.232, 0.253, 6.178], [8.119, 5.669, 10.96], [2.302, 5.305, 12.521], [0.744, 7.982, 7.739], [3.233, 3.182, 7.948], [9.786, 8.64, 7.65], [1.064, 7.526, 9.269], [7.53, 5.58, 7.972], [8.826, 3.444, 6.757], [0.48, 1.343, 7.796], [0.002, 1.269, 6.236], [3.533, 9.895, 5.386], [2.273, 5.96, 10.999], [3.462, 3.5, 6.349], [7.404, 2.807, 6.285], [4.726, 8.61, 7.35], [8.807, 0.345, 8.797], [3.287, 2.171, 5.442], [0.864, 5.165, 13.344], [3.953, 1.818, 8.497], [8.582, 2.339, 12.248], [2.821, 0.724, 5.989], [6.242, 4.529, 15.784], [9.991, 2.781, 5.829], [6.51, 3.463, 13.509], [9.069, 2.975, 8.299], [6.511, 7.457, 12.826], [6.768, 6.92, 7.549], [9.789, 1.638, 8.856], [0.836, 6.633, 6.809], [7.011, 4.741, 14.383], [7.237, 9.408, 7.304], [4.78, 10.113, 11.139], [10.337, 1.876, 10.33], [0.745, 1.967, 12.73], [3.229, 7.18, 5.736], [1.272, 0.677, 5.475], [7.395, 6.977, 11.559], [9.853, 7.001, 14.404], [6.061, 8.489, 9.58], [1.231, 5.402, 20.726], [9.107, 5.349, 20.904], [9.041, 1.85, 20.946], [10.146, 5.357, 24.564], [2.089, 5.363, 24.604], [7.657, 3.615, 22.796], [2.422, 1.803, 19.134], [0.941, 0.107, 24.184], [6.476, 0.014, 18.788], [10.183, 3.606, 22.607], [2.09, 8.856, 24.604], [7.666, 8.476, 17.224], [4.89, 5.369, 24.546], [10.41, 0.102, 20.504], [3.521, 8.862, 23.069], [0.06, 3.622, 20.499], [2.608, 5.382, 19.005], [4.542, 1.052, 15.883], [4.892, 1.868, 24.547], [3.262, 5.516, 16.925], [10.183, 7.109, 22.608], [4.932, 7.114, 22.587], [3.746, 0.063, 18.912], [6.283, 1.784, 20.588], [8.774, 5.364, 23.092], [10.425, 0.252, 15.776], [8.773, 1.865, 23.091], [0.941, 7.109, 24.186], [7.659, 7.116, 22.796], [6.182, 0.117, 24.179], [4.89, 8.866, 24.543], [2.418, 8.922, 18.975], [0.942, 3.608, 24.186], [2.403, 0.109, 22.786], [4.93, 3.612, 22.591], [7.962, 0.669, 14.673], [1.092, 8.801, 20.582], [3.757, 8.876, 20.914], [6.183, 3.616, 24.179], [1.457, 3.701, 18.942], [6.29, 8.884, 20.697], [7.33, 5.366, 24.608], [3.961, 3.445, 18.744], [2.405, 3.612, 22.789], [10.146, 8.865, 24.563], [7.784, 8.896, 19.309], [6.676, 3.909, 19.277], [2.092, 1.858, 24.604], [7.067, 8.765, 13.589], [6.183, 7.116, 24.176], [6.61, 6.716, 19.316], [1.219, 0.134, 18.944], [5.03, 7.271, 20.496], [8.154, 5.272, 19.052], [1.064, 1.872, 20.717], [3.522, 1.861, 23.072], [7.333, 1.868, 24.614], [7.655, 0.118, 22.797], [5.071, 3.442, 20.416], [7.33, 8.868, 24.61], [3.521, 5.364, 23.071], [5.112, 0.081, 20.396], [2.402, 7.112, 22.784], [8.773, 8.867, 23.09], [1.991, 8.918, 16.987], [1.279, 6.94, 18.683], [4.063, 5.343, 20.72], [4.93, 0.115, 22.59], [10.15, 1.858, 24.56], [10.181, 0.105, 22.605], [0.07, 7.078, 20.533], [7.825, 1.842, 19.216], [8.988, 0.067, 19.061], [9.83, 7.485, 16.805], [2.842, 7.105, 15.459], [9.222, 3.49, 18.956], [7.73, 1.749, 17.176], [2.704, 3.762, 12.199], [2.174, 0.314, 15.73], [5.968, 6.59, 16.931], [6.285, 10.346, 16.248], [5.964, 1.921, 11.549], [9.049, 8.88, 20.997], [3.896, 7.287, 18.852], [9.199, 7.256, 19.063], [3.766, 1.849, 20.874], [2.396, 2.605, 14.598], [9.224, 1.998, 15.732], [9.086, 9.527, 13.856], [8.36, 5.754, 17.143], [2.243, 1.837, 17.127], [4.045, 3.226, 16.128]]}, "structure_after_r2SCAN": {"cell_angstrom": [10.5, 10.5, 30.0], "elements": "Si O O O O O Si O O O O O Si Si O Si O O O Si O O O Si O Si Si Si O O Si Si O Si Si Si O O O Si Si O Si O O Si O O O O O Si O Si O O O O Si O Si O Si O O O O O O O O O O O O O O O Hf Hf O O O O O Hf Hf Hf Hf O O O O O O O Hf O Hf Hf O Hf O Hf Hf O O O O O Hf O O O O O O Hf O O O Hf O O Hf Hf O Hf O O Hf O Hf Hf O Hf O O O O O O Hf Hf O La Bi O O O Bi La La O O O O O O Bi Bi O O La", "tags": "11011111001111111000010010000111011000100000100000101010101000101110011111122212122121211121221121222221222111211212211212111112221221221112221111111111111111111111", "positions_angstrom": [[9.877, 1.444, 11.724], [3.528, 5.562, 13.351], [5.498, 1.942, 7.955], [5.348, 7.615, 12.12], [9.601, 10.37, 11.676], [3.61, 7.864, 10.142], [2.514, 6.785, 9.632], [9.565, 5.26, 11.724], [8.62, 5.064, 6.856], [3.021, 6.167, 8.162], [3.304, 1.081, 12.487], [7.149, 4.281, 11.154], [4.978, 8.439, 10.766], [7.019, 2.886, 11.989], [4.942, 7.634, 15.329], [9.944, 5.385, 13.312], [6.783, 6.012, 13.914], [2.45, 4.68, 5.953], [6.457, 4.384, 8.184], [3.416, 8.642, 6.417], [3.221, 0.674, 7.595], [8.332, 5.816, 9.367], [1.993, 8.897, 7.213], [6.089, 3.212, 7.133], [8.882, 4.366, 14.102], [8.752, 9.887, 7.478], [2.376, 6.126, 6.647], [6.188, 8.374, 7.968], [5.011, 3.895, 6.13], [3.774, 1.548, 10.029], [2.206, 2.233, 12.908], [4.477, 1.009, 11.368], [9.232, 0.253, 6.178], [8.179, 5.538, 10.937], [2.384, 5.029, 12.347], [0.744, 7.982, 7.739], [3.233, 3.182, 7.948], [9.786, 8.64, 7.65], [1.111, 7.546, 9.275], [7.53, 5.58, 7.972], [8.826, 3.444, 6.757], [0.48, 1.343, 7.796], [0.002, 1.269, 6.236], [3.533, 9.895, 5.386], [2.27, 5.801, 10.904], [3.462, 3.5, 6.349], [7.404, 2.807, 6.285], [4.726, 8.61, 7.35], [8.807, 0.345, 8.797], [3.287, 2.171, 5.442], [1.013, 4.99, 13.274], [3.953, 1.818, 8.497], [8.487, 2.224, 12.031], [2.821, 0.724, 5.989], [6.538, 4.281, 15.781], [9.991, 2.781, 5.829], [6.555, 3.315, 13.489], [9.069, 2.975, 8.299], [6.746, 7.314, 12.898], [6.768, 6.92, 7.549], [9.789, 1.638, 8.856], [0.836, 6.633, 6.809], [7.261, 4.494, 14.362], [7.237, 9.408, 7.304], [4.849, 9.967, 11.241], [10.407, 1.942, 10.289], [0.613, 1.774, 12.763], [3.229, 7.18, 5.736], [1.272, 0.677, 5.475], [7.706, 6.914, 11.651], [9.878, 6.769, 14.137], [6.101, 8.431, 9.587], [1.752, 5.082, 20.426], [9.64, 5.063, 20.579], [9.578, 1.564, 20.639], [10.705, 5.048, 24.259], [2.648, 5.054, 24.298], [8.216, 3.306, 22.49], [2.951, 1.48, 18.834], [1.5, -0.202, 23.878], [7.017, -0.229, 18.517], [10.742, 3.298, 22.301], [2.649, 8.548, 24.298], [8.04, 8.253, 16.951], [5.45, 5.06, 24.24], [10.949, -0.21, 20.204], [4.08, 8.553, 22.763], [0.576, 3.32, 20.178], [3.112, 5.059, 18.747], [4.976, 0.76, 15.52], [5.451, 1.559, 24.241], [3.65, 5.187, 16.665], [10.742, 6.8, 22.302], [5.491, 6.805, 22.281], [4.292, -0.231, 18.617], [6.812, 1.498, 20.316], [9.333, 5.056, 22.786], [10.885, -0.389, 15.516], [9.332, 1.556, 22.785], [1.5, 6.801, 23.88], [8.218, 6.808, 22.49], [6.741, -0.192, 23.873], [5.45, 8.557, 24.237], [2.969, 8.602, 18.748], [1.502, 3.3, 23.88], [2.962, -0.2, 22.48], [5.49, 3.303, 22.285], [8.572, 0.492, 14.381], [1.624, 8.499, 20.35], [4.291, 8.561, 20.604], [6.742, 3.307, 23.873], [1.975, 3.389, 18.619], [6.815, 8.6, 20.399], [7.89, 5.058, 24.303], [4.478, 3.11, 18.438], [2.964, 3.303, 22.483], [10.705, 8.556, 24.257], [8.298, 8.623, 19.024], [7.219, 3.611, 19.022], [2.652, 1.549, 24.298], [7.33, 8.613, 13.679], [6.742, 6.808, 23.87], [7.157, 6.414, 19.062], [1.762, -0.212, 18.673], [5.585, 6.963, 20.202], [8.671, 4.99, 18.702], [1.591, 1.568, 20.397], [4.081, 1.552, 22.766], [7.892, 1.559, 24.308], [8.214, -0.191, 22.491], [5.596, 3.14, 20.105], [7.89, 8.559, 24.304], [4.08, 5.055, 22.765], [5.647, -0.197, 20.096], [2.962, 6.803, 22.478], [9.332, 8.558, 22.784], [2.64, 8.631, 16.738], [1.874, 6.689, 18.469], [4.586, 5.04, 20.426], [5.489, -0.194, 22.284], [10.71, 1.55, 24.254], [10.74, -0.204, 22.299], [0.589, 6.784, 20.217], [8.347, 1.574, 18.935], [9.527, -0.23, 18.768], [10.163, 7.31, 16.429], [3.124, 6.714, 15.205], [9.756, 3.207, 18.628], [8.324, 1.456, 16.89], [2.578, 3.47, 11.937], [2.744, -0.135, 15.46], [6.293, 6.431, 16.692], [6.857, 10.219, 15.938], [5.841, 1.876, 11.538], [9.582, 8.56, 20.692], [4.505, 6.99, 18.524], [9.73, 6.986, 18.724], [4.297, 1.542, 20.582], [2.456, 2.499, 14.454], [9.987, 1.55, 15.563], [9.435, 9.28, 13.439], [8.8, 5.518, 16.816], [2.696, 1.425, 16.837], [4.343, 2.956, 15.775]]}, "run_times": ["melt and quench of 2 cells with the learned potential PET-MAD, 64 runs (164 atoms): 2,328 to 7,603 s each on 4 vCPUs (AMD EPYC, Intel Xeon).", "r²SCAN relaxation, 128 runs (164 atoms): 131 to 1,027 s each on 16 vCPUs (AMD EPYC, Intel Xeon).", "HSE06 single point, 4 runs (164 atoms): 417 to 1,067 s each on 16 vCPUs (AMD EPYC, Intel Xeon)."]}